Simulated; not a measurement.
{"material": "Al0.75Sc0.25N with La on 8.33% of the cation sites, as a (0001) film at +3% biaxial strain", "series": ["Wurtzites with 4 La on cation sites, in a cell of 48 formula units, as a film at +3% strain: the host changes", "Al0.75Sc0.25N with 4 X on cation sites, in a cell of 48 formula units, as a film at +3% strain: the element X changes", "Al0.75Sc0.25N with 4 La on cation sites, in a cell of 48 formula units, as a film: the strain changes", "Al0.75Sc0.25N with n La on cation sites, in a cell of 48 formula units, as a film at +3% strain: the number n changes"], "method": "Plane-wave PAW DFT in our DFT code, with static nuclei, in a neutral periodic cell of 48 formula units, Al32Sc12La4N48. Structures were searched with the learned potential PET-MAD, which also proposed the steps, and relaxed on r²SCAN+rVV10's forces at the k-point (¼, ¼, ¼). Values in r²SCAN, PBEsol and LDA are each relaxed again in that functional, on its own lattice, and HSE06's are single points on the r²SCAN+rVV10 structures. Energies, gaps and charges are taken on four k-points that include Γ, after a search for lower electronic states, which also tries spin in the main method, and in the others if the gap is narrow. A gap is between the last filled and the first empty level there, a defect's included. The smooth cutoff is centred at 570 eV, or 510 eV in HSE06. The film is a bulk cell with no surfaces, whose plane is held at this strain from the same composition's stress-free wurtzite phase (positive is tensile). Its height is free. The cations are in one fixed quasi-random arrangement. Coordinations are Hoppe's effective ones, with their weighted bond lengths. The dopants' and vacancies' sites aren't searched again in the reversed state, so it can differ in energy. Uniform reversal is a climbing elastic band on which the columns of atoms along c are held in step. The atoms are otherwise free. A barrier is its top over the starting state. That top wasn't tested for a second unstable direction, so a lower way may lie beside it. The polarisation is half the charge that a reversal moves along c, by Berry phases. Those phases, and the images' and the reversed state's energies, are at (¼, ¼, ¼). The steepest slope is the field along c at which the band's own path would run downhill throughout. Nothing is relaxed in a field, so it only estimates the intrinsic coercive field. Real films switch by nuclei and moving walls, at lower fields. The free path holds no atoms, and its barrier depends on the cell's size. It was searched with PET-MAD, on which its way between the saddles rests. The other methods have only the saddle that is highest in the main one.", "known_errors": ["The checks against measurements give mean differences, for r²SCAN+rVV10 unless another method is named. Our marks were set beforehand. A value's is in brackets, and changes between compositions or stresses have to be within 50% of their size, with 80% going the right way.", "The polarisation, against the remanent one of AlScN, AlBN, AlYN, AlGdN, GaScN and ZnMgO films: 7% off on 15 values (mark 10%); the changes are 37% off; 6 of 6 go the right way. This met our marks.", "The steepest slope of a uniform reversal's energy against its polarisation, in stress-free cells, against alloy films' coercive fields: 4.0 times as large on 9 values (mark 50%). This missed our marks. In clamped AlScN it's 6 times. Films switch by nuclei and moving walls.", "That slope's relative changes, against those of coercive fields: the changes are 39% off; 12 of 14 go the right way. This met our marks.", "Barriers have no measured values. Other dopants weren't checked, nor the effects of vacancies.", "VASP's r²SCAN+rVV10 differs by 1% on 6 barriers (of 228 meV per formula unit on average).", "In undoped crystals, on 24 barriers (of 409 meV per formula unit on average), the differences from the RPA are 3% for r²SCAN+rVV10, 4% for r²SCAN, 8% for PBEsol, 4% for LDA and 2% for HSE06.", "The free path is searched twice, the second time harder, and the lower sound one is kept. ", "Our DFT code warns that the Berry phases' mesh is coarse, but 2×2×4 k-points changed 7 polarisations by 0.2% at most.", "Another quasi-random arrangement of the dopants changed 12 uniform barriers by 4% on average, and 19 meV per formula unit at most."], "starting_state": {"r²SCAN+rVV10": {"a_A": 3.391, "c_A": 4.925, "c_over_a": 1.453, "mean_u": 0.4088, "least_and_most_buckling_of_a_column_A": [0.12, 0.59], "volume_per_cation_site_A3": 24.52, "by_element": {"Al": {"coordination": 3.9, "bond_A": 1.935, "bader_charge_e": 2.48}, "La": {"coordination": 4.2, "bond_A": 2.361, "bader_charge_e": 1.81}, "Sc": {"coordination": 4.1, "bond_A": 2.124, "bader_charge_e": 1.89}, "N": {"coordination": 3.6, "bond_A": 1.977, "bader_charge_e": -2.28}}, "mean_stress_in_the_plane_GPa": 7.6}, "gap_eV": {"r²SCAN+rVV10": 2.76, "HSE06": 3.58}}, "uniform_reversal": {"by the layered hexagonal structure": {"motion": "Each buckled layer flattens, and buckles the other way.", "barrier_meV_per_formula_unit": {"r²SCAN+rVV10": 177.5, "r²SCAN": 184.5, "PBEsol": 136.7, "LDA": 136.4, "HSE06": 174.8}, "polarisation_uC_per_cm2": {"r²SCAN+rVV10": 92.8, "r²SCAN": 93.6, "PBEsol": 89.1, "LDA": 89.3}, "steepest_slope_as_a_field_there_and_back_MV_per_cm": {"r²SCAN+rVV10": [17.9, 16.5], "r²SCAN": [18.3, 17.3], "PBEsol": [14.6, 13.1], "LDA": [15.0, 13.1]}, "reversed_state's_energy_meV_per_formula_unit": {"r²SCAN+rVV10": 25.9, "r²SCAN": 24.6, "PBEsol": 23.5, "LDA": 26.1}, "r²SCAN+rVV10": {"anions'_mean_travel_against_the_cations_A": 0.921, "effective_charge_of_an_anion_over_that_travel_e": -3.08, "images": {"charge_switched_uC_per_cm2": [0.0, 5.8, 14.3, 27.2, 45.7, 69.5, 95.6, 120.0, 141.5, 158.3, 170.4, 179.2, 185.6], "energy_meV_per_formula_unit": [0.0, 6.8, 27.7, 62.6, 110.4, 157.5, 177.3, 160.6, 122.8, 84.1, 53.4, 33.1, 25.9], "largest_force_left_eV_per_A": 0.07}}, "top": {"r²SCAN+rVV10": {"a_A": 3.391, "c_A": 4.527, "c_over_a": 1.335, "mean_u": 0.5048, "least_and_most_buckling_of_a_column_A": [-0.05, 0.0], "volume_per_cation_site_A3": 22.54, "by_element": {"Al": {"coordination": 3.9, "bond_A": 1.922, "bader_charge_e": 2.5}, "La": {"coordination": 4.6, "bond_A": 2.31, "bader_charge_e": 1.75}, "Sc": {"coordination": 4.4, "bond_A": 2.088, "bader_charge_e": 1.87}, "N": {"coordination": 3.7, "bond_A": 1.963, "bader_charge_e": -2.28}}, "mean_stress_in_the_plane_GPa": -9.0}, "gap_eV": {"r²SCAN+rVV10": 1.83, "HSE06": 2.54}}}}, "lowest_free_path_found": {"search": "PET-MAD relaxed 10 paths, towards 1 reversed state. The one that was kept, by its r²SCAN+rVV10 top, began as the route by the layered hexagonal structure, taken by single columns. It has 18 high summits in PET-MAD, of which r²SCAN+rVV10 refined 1.", "barrier_meV_per_formula_unit": {"r²SCAN+rVV10": 47.5, "r²SCAN": 46.2, "PBEsol": 42.9, "LDA": 43.7, "HSE06": 45.5}, "r²SCAN+rVV10": {"barrier_eV_per_cell": 2.28, "barrier_over_the_lowest_uniform_one": 0.27, "columns_at_the_top": {"under a fifth of the way": 13, "on their way": 4, "over four fifths of the way": 7}}, "top": {"r²SCAN+rVV10": {"a_A": 3.391, "c_A": 4.892, "c_over_a": 1.443, "mean_u": 0.4715, "least_and_most_buckling_of_a_column_A": [-0.52, 0.56], "volume_per_cation_site_A3": 24.35, "by_element": {"Al": {"coordination": 3.9, "bond_A": 1.927, "bader_charge_e": 2.49}, "La": {"coordination": 4.2, "bond_A": 2.361, "bader_charge_e": 1.82}, "Sc": {"coordination": 4.1, "bond_A": 2.114, "bader_charge_e": 1.9}, "N": {"coordination": 3.6, "bond_A": 1.966, "bader_charge_e": -2.28}}, "mean_stress_in_the_plane_GPa": 4.4}, "gap_eV": {"r²SCAN+rVV10": 2.76, "HSE06": 3.5}}}, "changes": {"from": "Al0.75Sc0.25N with La on 8.33% of the cation sites, as a (0001) film at 0% biaxial strain", "the barrier to uniform reversal by the layered hexagonal structure, in meV per formula unit": {"r²SCAN+rVV10": -166.2, "r²SCAN": -162.8, "PBEsol": -159.8, "LDA": -166.0, "HSE06": -163.2, "methods_agree_on_the_sign": "yes"}, "the barrier on the lowest free path found, in meV per formula unit": {"r²SCAN+rVV10": -15.2, "r²SCAN": -12.6, "PBEsol": -18.8, "LDA": -21.6, "HSE06": -12.9, "methods_agree_on_the_sign": "yes"}, "the polarisation that reverses by the layered hexagonal structure, in μC/cm²": {"r²SCAN+rVV10": -17.8, "r²SCAN": -17.2, "PBEsol": -19.9, "LDA": -20.8, "methods_agree_on_the_sign": "yes"}}, "r²SCAN+rVV10_structure_at_the_top_by_the_layered_hexagonal_structure": {"cell_A": [[10.172, 0.0, 0.0], [0.0, 11.745, 0.0], [0.0, 0.0, 9.055]], "fractional_positions": {"Al": "0.0004 0.9986 0.9794; 0.1624 0.2420 0.0026; 0.0043 0.1547 0.2378; 0.1698 0.4070 0.2285; 0.9983 0.9959 0.4731; 0.1653 0.2423 0.4559; 0.9987 0.1434 0.7171; 0.0039 0.4931 0.9942; 0.1668 0.9254 0.2333; 0.9952 0.4949 0.4641; 0.1645 0.7552 0.4878; 0.9887 0.6752 0.7172; 0.1608 0.9183 0.7189; 0.3385 0.1704 0.2279; 0.4993 0.4118 0.2355; 0.5076 0.2475 0.4717; 0.3327 0.5002 0.9879; 0.4992 0.7609 0.9710; 0.4996 0.9277 0.2283; 0.4996 0.7627 0.4790; 0.5020 0.9225 0.7231; 0.8508 0.2313 0.9926; 0.6676 0.1625 0.2359; 0.6673 0.0009 0.4729; 0.8377 0.2325 0.4637; 0.6722 0.1537 0.7177; 0.8310 0.7634 0.9580; 0.8312 0.9316 0.2366; 0.6626 0.5065 0.4678; 0.8289 0.7625 0.4900; 0.6643 0.6866 0.7061; 0.8323 0.9235 0.7139", "La": "0.1533 0.4034 0.7315; 0.9937 0.6767 0.2290; 0.8182 0.4000 0.7284; 0.6791 0.5144 0.9724", "Sc": "0.1602 0.7510 0.9616; 0.3251 0.0009 0.9790; 0.5080 0.2495 0.9805; 0.3322 0.0002 0.4738; 0.3360 0.1635 0.7249; 0.4998 0.4180 0.7128; 0.3392 0.6735 0.2252; 0.3303 0.4995 0.4654; 0.3393 0.6754 0.7215; 0.6727 0.9970 0.9782; 0.8340 0.3985 0.2340; 0.6602 0.6839 0.2408", "N": "0.0011 0.9952 0.2365; 0.1686 0.2415 0.2298; 0.0067 0.1576 0.4645; 0.1551 0.4042 0.4624; 0.9982 0.9893 0.7199; 0.1526 0.2128 0.7323; 0.0075 0.1555 0.9950; 0.1688 0.4151 0.0053; 0.0093 0.4822 0.2412; 0.1836 0.7727 0.2298; 0.9961 0.6706 0.4938; 0.1551 0.9139 0.4791; 0.9842 0.5218 0.7227; 0.1532 0.7578 0.7243; 0.9758 0.6583 0.9590; 0.1530 0.9198 0.9761; 0.3317 0.0080 0.2305; 0.5057 0.2474 0.2334; 0.3372 0.1795 0.4728; 0.5079 0.4088 0.4708; 0.3317 0.9874 0.7248; 0.5228 0.2422 0.7255; 0.3266 0.1754 0.9855; 0.4855 0.4191 0.9844; 0.3342 0.4892 0.2315; 0.4959 0.7730 0.2352; 0.3334 0.6814 0.4797; 0.5103 0.9213 0.4747; 0.3372 0.5071 0.7258; 0.5100 0.7675 0.7179; 0.3462 0.6645 0.9778; 0.4951 0.9157 0.9805; 0.6644 0.0039 0.2315; 0.8374 0.2238 0.2449; 0.6666 0.1619 0.4715; 0.8322 0.4069 0.4686; 0.6652 0.9963 0.7238; 0.8393 0.2082 0.7167; 0.6867 0.1698 0.9854; 0.8704 0.3876 0.9987; 0.6571 0.5004 0.2476; 0.8149 0.7808 0.2368; 0.6648 0.6792 0.4777; 0.8311 0.9260 0.4809; 0.6475 0.5310 0.6989; 0.8289 0.7629 0.7131; 0.6659 0.7039 0.9692; 0.8486 0.9174 0.9746"}}, "run_times": ["one route's r²SCAN+rVV10 relaxations and elastic bands in our DFT code, with starts and steps from PET-MAD (96 atoms): 753 s on 8 vCPUs (AMD EPYC).", "a search for paths with PET-MAD, and its r²SCAN+rVV10 saddles in our DFT code, 2 runs (96 atoms): 3,500 to 4,821 s each on 16 vCPUs (AMD EPYC, Intel Xeon).", "r²SCAN+rVV10 single points in our DFT code, with a search for lower electronic states and Bader charges (96 atoms): 611 s on 8 vCPUs (Intel Xeon).", "the phases, bands and saddle relaxed again in r²SCAN, in our DFT code, with steps from PET-MAD (96 atoms): 1,242 s on 8 vCPUs (Intel Xeon).", "r²SCAN single points in our DFT code, with a search for lower electronic states (96 atoms): 287 s on 8 vCPUs (Intel Xeon).", "the phases, bands and saddle relaxed again in PBEsol, in our DFT code, with steps from PET-MAD (96 atoms): 576 s on 8 vCPUs (Intel Xeon).", "PBEsol single points in our DFT code, with a search for lower electronic states (96 atoms): 51 s on 8 vCPUs (AMD EPYC).", "the phases, bands and saddle relaxed again in LDA, in our DFT code, with steps from PET-MAD (96 atoms): 625 s on 8 vCPUs (Intel Xeon).", "LDA single points in our DFT code, with a search for lower electronic states (96 atoms): 81 s on 8 vCPUs (Intel Xeon).", "HSE06 single points in our DFT code, with a search for lower electronic states (96 atoms): 719 s on 16 vCPUs (Intel Xeon).", "r²SCAN+rVV10 single points in our DFT code, with a search for lower electronic states and Berry phases (96 atoms): 802 s on 8 vCPUs (Intel Xeon).", "r²SCAN single points in our DFT code, with a search for lower electronic states and Berry phases (96 atoms): 750 s on 8 vCPUs (Intel Xeon).", "PBEsol single points in our DFT code, with a search for lower electronic states and Berry phases (96 atoms): 161 s on 8 vCPUs (Intel Xeon).", "LDA single points in our DFT code, with a search for lower electronic states and Berry phases (96 atoms): 124 s on 8 vCPUs (Intel Xeon)."]}